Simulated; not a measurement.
{"formula": "ZnSb2O3Br2", "space_group": "P-1", "property": "Bader charges", "method": {"name": "r²SCAN+rVV10, with Bader's analysis of the density", "program": "our DFT code", "known_error": "In our tests on over 100 crystals, our DFT code's and VASP's mean charges of an element differed by 0.01 e in the median, and by about 0.3 e at most, in perchlorates, where our DFT code's match a calculation with all the electrons."}, "notes": ["A Bader charge is not an oxidation state: in a salt it's usually smaller, and in an alloy it also counts how the atoms share the space.", "Our own script averages the atoms' charges, and gives any maximum of the density on a bond between two like atoms of a non-metal or metalloid to those atoms.", "The values leave out spin–orbit coupling.", "The remaining notes are on the crystal's structure and ground state.", "The gap in r²SCAN+rVV10 is typically 20 to 30% too narrow, by our tests."], "values": {"mean_charges_e": {"Zn": 1.29, "Sb": 1.89, "O": -1.29, "Br": -0.6}, "mean_basin_volumes_Å3": {"Zn": 10.4, "Sb": 22.3, "O": 13.3, "Br": 37.1}}, "structure": {"cell": {"a": 5.148, "b": 8.174, "c": 8.145, "alpha": 84.11, "beta": 89.7, "gamma": 82.89}, "sites": [["Zn", "2i", 0.0358, 0.4967, 0.2521], ["Sb", "2i", 0.4115, 0.6946, 0.9484], ["Sb", "2i", 0.4134, 0.695, 0.5118], ["O", "2i", 0.2647, 0.6291, 0.7374], ["O", "2i", 0.2783, 0.4808, 0.4413], ["O", "2i", 0.2797, 0.481, 0.0647], ["Br", "2i", 0.1491, 0.2132, 0.7819], ["Br", "2i", 0.2797, 0.1245, 0.2907]], "relaxed_in": "r²SCAN+rVV10", "starting_structure": "a calculated one from the Open Quantum Materials Database"}, "ground_state": {"method": "r²SCAN+rVV10", "program": "our DFT code", "energy_above_hull_meV_per_atom": 0, "magnetic_order": "none"}, "run_times": {"this_property": ["Our DFT code, r²SCAN+rVV10 single point with Bader charges (16 atoms, 112 k-points): 10 s on 16 vCPUs (AMD EPYC)."]}}